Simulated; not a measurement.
{"formula": "Hf2PtAu3", "space_group": "P4mm", "property": "plasma frequency and Fermi velocity", "method": {"name": "r²SCAN", "program": "The DFT code and BoltzTraP2 26.3.1", "known_error": "In our tests on 28 metals, its plasma frequencies missed the measured ones by 13% in the median and were mostly too high, most of all in the magnets Fe and FeSn, at 1.7 and 2.6 times the measured."}, "notes": ["BoltzTraP2 interpolated the bands from 192 irreducible k-points. The sums over the Fermi surface are at 300 K, without spin–orbit coupling. The plasma frequency is Drude's, unscreened. All electrons are taken to have one mean free path λ, which isn't calculated. Correlations that make electrons heavier are left out."], "values": {"plasma_frequency_eV": 3.62, "rms_fermi_velocity_1e5_m_per_s": 6.41, "resistivity_times_mean_free_path_1e-16_ohm_m2": 24.6, "lowest_plasma_frequency_eV": 1.3, "highest_plasma_frequency_eV": 4.34, "resistivity_times_mean_free_path_along_best_axis_1e-16_ohm_m2": 17.2, "resistivity_times_mean_free_path_along_worst_axis_1e-16_ohm_m2": 182}, "structure": {"cell": {"a": 3.529, "c": 8.669}, "sites": [["Hf", "1a", 0, 0, 0], ["Hf", "1b", 0.5, 0.5, 0.4863], ["Pt", "1a", 0, 0, 0.3343], ["Au", "1a", 0, 0, 0.6626], ["Au", "1b", 0.5, 0.5, 0.1612], ["Au", "1b", 0.5, 0.5, 0.8295]], "relaxed_in": "r²SCAN", "starting_structure": "a calculated one from the Open Quantum Materials Database"}, "ground_state": {"method": "r²SCAN", "program": "dft", "energy_above_hull_meV_per_atom": 0, "magnetic_order": "none"}, "notes_on_the_results": {"notes": ["The plasma frequency is 4.34 eV in the ab plane and 1.30 along c, with a root mean square of 3.62. On their own k-mesh, these sums have 0.22 states per eV and atom at the Fermi level.", "The resistivity times λ is 17.2 × 10⁻¹⁶ Ω m² in the ab plane and 182 along c, with a harmonic mean of 24.6."]}, "run_times": {"this_property": ["r²SCAN single point with band energies, 3 runs (6 atoms, 384 k-points): from 24 s (bands at 84 k-points) to 56 s (bands at 320 k-points) on 4 vCPUs (AMD EPYC), summing to 1.9 min.", "BoltzTraP2, band interpolation and Boltzmann transport, 2 runs (6 atoms, 3 bands): 4 s (84 irreducible k-points) and 5 s (192 irreducible k-points) on 4 vCPUs (AMD EPYC).", "Together these used 8.2 vCPU-minutes."]}}